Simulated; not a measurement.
{"formula": "C12H14Br2N2PdS", "space_group": "P-1", "property": "Bader charges", "method": {"name": "r²SCAN+rVV10, with Bader's analysis of the density", "program": "our DFT code", "known_error": "In our tests on over 100 crystals, our DFT code's and VASP's mean charges of an element differed by 0.01 e in the median, and by about 0.3 e at most, in perchlorates, where our DFT code's match a calculation with all the electrons."}, "notes": ["Sites are numbered by element in the order of the structure's list, and are given only where an element's atoms differ by 0.05 e or more.", "A Bader charge is not an oxidation state: in a salt it's usually smaller, and in an alloy it also counts how the atoms share the space.", "Our own script averages the atoms' charges, and gives any maximum of the density on a bond between two like atoms of a non-metal or metalloid to those atoms.", "The remaining notes are on the crystal's structure and ground state.", "In a crystal of molecules, the gap in r²SCAN+rVV10 was typically 35 to 45% narrower than by G₀W₀ in our tests."], "structure": {"cell": {"a": 8.357, "b": 9.579, "c": 9.785, "alpha": 106.86, "beta": 104.1, "gamma": 102.15}, "sites": [["N", "2i", 0.0951, 0.3482, 0.3318], ["N", "2i", 0.3264, 0.5401, 0.4333], ["H", "2i", 0.0312, 0.8881, 0.782], ["H", "2i", 0.066, 0.7707, 0.8888], ["H", "2i", 0.049, 0.3371, 0.5369], ["H", "2i", 0.0683, 0.8932, 0.1968], ["H", "2i", 0.0952, 0.0891, 0.4386], ["H", "2i", 0.1677, 0.7708, 0.748], ["H", "2i", 0.2721, 0.0899, 0.6797], ["H", "2i", 0.3477, 0.5845, 0.6672], ["H", "2i", 0.3705, 0.8777, 0.091], ["H", "2i", 0.365, 0.7012, 0.9573], ["H", "2i", 0.4432, 0.9052, 0.6796], ["H", "2i", 0.4488, 0.2774, 0.4442], ["H", "2i", 0.5071, 0.7658, 0.144], ["H", "2i", 0.5047, 0.6541, 0.3566], ["Pd", "2i", 0.2416, 0.4222, 0.1011], ["C", "2i", 0.0517, 0.7786, 0.7781], ["C", "2i", 0.1295, 0.3943, 0.4863], ["C", "2i", 0.1522, 0.8982, 0.3031], ["C", "2i", 0.1667, 0.0071, 0.4384], ["C", "2i", 0.2164, 0.4378, 0.2988], ["C", "2i", 0.2429, 0.7916, 0.3033], ["C", "2i", 0.2676, 0.008, 0.5745], ["C", "2i", 0.2747, 0.5162, 0.5506], ["C", "2i", 0.3519, 0.7959, 0.4393], ["C", "2i", 0.3606, 0.9037, 0.5742], ["C", "2i", 0.3825, 0.7632, 0.0747], ["C", "2i", 0.4487, 0.6812, 0.4471], ["S", "2i", 0.2072, 0.6585, 0.119], ["Br", "2i", 0.2514, 0.3893, 0.8399], ["Br", "2i", 0.2855, 0.17, 0.0834]], "relaxed_in": "r²SCAN+rVV10", "starting_structure": "a measured one from the Crystallography Open Database"}, "values": {"mean_charges_e": {"N": -1.33, "H": 0.08, "Pd": 0.46, "C": 0.16, "S": 0.13, "Br": -0.54}, "charges_of_unlike_sites_e": {"H1": 0.07, "H2": 0.08, "H3": 0.14, "H4": 0.09, "H5": 0.05, "H6": 0.05, "H7": 0.08, "H8": 0.14, "H9": 0.06, "H10": 0.1, "H11": 0.06, "H12": 0.08, "H13": 0.09, "H14": 0.08, "C1": 0.33, "C2": 0.39, "C3": -0.01, "C4": -0.03, "C5": 0.98, "C6": -0.17, "C7": -0.04, "C8": 0.38, "C9": 0.0, "C10": -0.04, "C11": -0.15, "C12": 0.35}, "mean_basin_volumes_Å3": {"N": 11.0, "H": 6.2, "Pd": 19.7, "C": 10.0, "S": 19.0, "Br": 38.3}}, "ground_state": {"method": "r²SCAN+rVV10", "program": "our DFT code", "energy_above_hull_meV_per_atom": 229, "magnetic_order": "none"}, "run_times": {"this_property": ["Our DFT code, r²SCAN+rVV10 single point with Bader charges (64 atoms, 80 k-points): 50 s on 16 vCPUs (AMD EPYC)."]}}